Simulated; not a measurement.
{"formula": "K2Cu2ZrTe4", "space_group": "C222", "property": "effective masses", "method": {"name": "r²SCAN+rVV10 without spin–orbit coupling or phonons, as the bare bands' conductivity masses, averaged over each edge's carriers at 300 K", "program": "The DFT code and BoltzTraP2 26.3.1", "known_error": "In our tests against HSE06 with spin–orbit coupling, r²SCAN's mean masses were 8% off for the electrons of 12 semiconductors and 13% off for the holes of nine, which were mostly too light."}, "notes": ["A carrier's mass is the harmonic mean over directions.", "The distance to the next band is the least at one k-point, among the states within 0.1 eV of the edge.", "Spin–orbit coupling on its heavy atoms can change the masses markedly.", "Coordinates of k are in the reciprocal axes of the conventional cell.", "The remaining notes are on the crystal's structure and ground state.", "r²SCAN+rVV10 puts Cu's and Ag's filled d levels too high, so such a compound's gap is typically 0.6 to 1.1 eV too narrow, and can close."], "caution": "The crystal's structure or ground state is in some doubt; see the notes after the results.", "structure": {"cell": {"a": 6.124, "b": 14.365, "c": 6.12}, "sites": [["K", "4k", 0.25, 0.25, 0.2444], ["Cu", "2a", 0, 0, 0], ["Cu", "2c", 0.5, 0, 0.5], ["Zr", "2b", 0, 0.5, 0], ["Te", "8l", 0.2391, 0.1062, 0.7389]], "relaxed_in": "r²SCAN+rVV10", "starting_structure": "a calculated one, made by putting other elements into a structure from the Materials Project or the Crystallography Open Database and relaxing it with the learned potential PET-OMat"}, "values": {"electron_mass_mₑ": 0.64, "electron_masses_by_direction_mₑ": {"along a": 0.42, "along c": 0.52, "along b": 2.3}, "electron_density_of_states_mass_mₑ": 0.76, "effective_density_of_conduction_states_at_300_K_per_cm3": 1.7e+19, "conduction_bottom_at": "zone-boundary point k = (0, 1, 0)", "distance_to_the_next_conduction_band_eV": 0.33, "hole_mass_mₑ": 0.68, "hole_masses_by_direction_mₑ": {"along b": 0.4, "along a": 0.95, "along c": 1.1}, "hole_density_of_states_mass_mₑ": 0.72, "effective_density_of_valence_states_at_300_K_per_cm3": 1.5e+19, "valence_top_at": "zone-boundary point k = (0, 0, 0.5)", "distance_to_the_next_valence_band_eV": 0.59}, "ground_state": {"method": "r²SCAN+rVV10", "program": "dft", "energy_above_hull_meV_per_atom": 14, "magnetic_order": "none"}, "notes_on_the_results": {"notes": ["The remaining notes are on the crystal's structure and ground state.", "The crystal lies 14 meV per atom above another structure of this formula, one from Alexandria in space group C2/m."]}, "run_times": {"this_property": ["r²SCAN+rVV10 single point with band energies (9 atoms, 36 k-points, bands at 42 k-points): 17 s on 4 vCPUs (Intel Xeon).", "r²SCAN+rVV10 single point with band energies, 5 runs (9 atoms, 36 k-points): from 8 s (bands at 116 k-points) to 27 s (bands at 320 k-points) on 16 vCPUs, summing to 67 s.", "BoltzTraP2, band interpolation and Boltzmann transport (9 atoms, 3 bands, 565 irreducible k-points): 17 s on 4 vCPUs (AMD EPYC).", "Together these used 20 vCPU-minutes."]}}